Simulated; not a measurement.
{"formula": "LaYCuAg", "space_group": "P4mm", "property": "electric field gradients and quadrupole couplings", "method": {"name": "r²SCAN", "program": "dft", "known_error": "In our tests on 74 crystals, 83 quadrupole couplings of various elements lay typically 10% from the measured ones, and within 25% four times in five, though small ones can be far off."}, "notes": ["The gradients are for atoms at rest. Vzz is the tensor's principal value of largest size. A coupling is the size of eQVzz/h, for the isotope's tabulated quadrupole moment Q (Stone, IAEA, INDC(NDS)-0833, 2021)."], "caution": "Some of these results are doubtful; see the notes after them.", "values": {"sites": {"La": {"Vzz_1e21_V_per_m2": -6.98, "asymmetry": 0.0, "isotope": "139La", "quadrupole_coupling_size_MHz": 34.8, "highest_NQR_line_MHz": 7.45}, "Y": {"Vzz_1e21_V_per_m2": 2.87, "asymmetry": 0.0}, "Cu": {"Vzz_1e21_V_per_m2": 0.06, "asymmetry": 0.0, "Vzz_axis": "along c (towards a neighbouring Ag)", "isotope": "63Cu", "quadrupole_coupling_size_MHz": 0.326, "highest_NQR_line_MHz": 0.163}, "Ag": {"Vzz_1e21_V_per_m2": -2.26, "asymmetry": 0.0}}}, "structure": {"cell": {"a": 3.599, "c": 7.407}, "sites": [["La", "1a", 0, 0, 0], ["Y", "1a", 0, 0, 0.4712], ["Cu", "1b", 0.5, 0.5, 0.2634], ["Ag", "1b", 0.5, 0.5, 0.708]], "relaxed_in": "r²SCAN", "starting_structure": "a calculated one from the Alexandria database"}, "ground_state": {"method": "r²SCAN", "program": "dft", "energy_above_hull_meV_per_atom": 30, "magnetic_order": "none"}, "notes_on_the_results": {"notes": ["At Cu, a coarser mesh of k-points changes the gradient by 29%.", "By Löwdin's projections, Cu's d orbitals hold 9.70 electrons, and dxy + dx²−y² − (dxz + dyz)/2 − dz² is 0.00, with z along the axis of Vzz. These counts move charge from anions to cations, so they compare only between sites with like neighbours, and to about 0.03 electron. A positive imbalance makes Vzz more positive, but uneven p orbitals, which aren't counted, often outweigh it.", "At La, Y and Ag, a coarser mesh of k-points may change the gradient by up to a quarter, or by 0.04 × 10²¹ V/m² where it is small."]}, "run_times": {"this_property": ["r²SCAN single point with electric field gradients (4 atoms, 10,240 k-points): 34 s on 16 vCPUs (AMD EPYC).", "r²SCAN single point with electric field gradients (4 atoms, 4,046 k-points): 53 s on 4 vCPUs (AMD EPYC).", "r²SCAN single point (4 atoms, 2,250 k-points): 47 s on 4 vCPUs (AMD EPYC).", "Together these used 16 vCPU-minutes."]}}